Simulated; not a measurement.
{"formula": "Ti3C2O", "space_group": "C2/m", "property": "surface energy and work function", "of": {"face": "(1 0 -1)", "termination": "Ti3C2O, with Ti3C2O at 2.16 Å beneath it as cut"}, "method": {"name": "r²SCAN on a slab", "program": "dft", "known_error": "In our r²SCAN tests, work functions were 0.2 eV too low on average and up to 0.7 (37 faces of 16 crystals), and five elements' mean surface energies within 21% of measurement; compounds' are untested."}, "notes": ["The surface stress is rough: in our test on one face of a metal, it went from 0.8 to 1.9 N/m with the mesh and the thickness.", "The cut breaks 14.4 Ti–C (2.09 to 2.19 Å) and 7.2 Ti–O (2.23 Å) bonds per nm², for the two new faces together.", "The slab is bare and stoichiometric. A learned potential (PET-OMat) chose its cut and starting positions, from which r²SCAN relaxed it. A reconstruction may have been missed, and no other thickness was tried."], "structure": {"cell": {"a": 5.276, "b": 9.124, "c": 5.299, "beta": 109.52}, "sites": [["Ti", "4i", 0.2639, 0, 0.7561], ["Ti", "8j", 0.2487, 0.3388, 0.764], ["C", "2a", 0, 0, 0], ["C", "2d", 0, 0.5, 0.5], ["C", "4g", 0, 0.3333, 0], ["O", "4h", 0, 0.166, 0.5]], "relaxed_in": "r²SCAN", "starting_structure": "a guess, made by putting other elements into another crystal's structure, and relaxing or resizing it with learned potentials", "slab": {"atoms": 60, "thickness_A": 10.8, "surface_cell": {"a": 6.1, "b": 9.12, "gamma": 90.0}}}, "values": {"surface_energy_J_per_m2": 1.69, "work_function_eV": 3.22, "tensile_surface_stress_averaged_over_directions_N_per_m": 3.3, "outer_atoms_move_out_from_slab_middle_A": {"Ti": {"least": -0.18, "greatest": -0.04}, "O": -0.01, "C": 0.04}}, "ground_state": {"method": "r²SCAN", "program": "dft", "energy_above_hull_meV_per_atom": 0, "magnetic_order": "none"}, "run_times": {"this_property": ["The learned potential PET-OMat, first guess at the structure, which DFT may not use (12 atoms): 11 s on 4 vCPUs (AMD EPYC).", "The learned potential PET-OMat, screening and relaxations of candidate slabs, 3 runs (at most 112 atoms): from 69 s (1 face) to 4.9 min (17 faces) on 16 vCPUs (AMD EPYC), summing to 7.5 min.", "r²SCAN relaxation in a fixed cell, 3 runs (cell with vacuum): from 50 s (60 atoms, 30 k-points, 5 steps) to 88 s (72 atoms, 28 k-points, 5 steps) on 16 vCPUs (AMD EPYC), summing to 3.3 min.", "r²SCAN single point, 6 runs: from 27 s (12 atoms, 1,674 k-points) to 2.1 min (72 atoms, 66 k-points, cell with vacuum) on 16 vCPUs (AMD EPYC), summing to 7.2 min.", "Together these used 4.8 vCPU-hours.", "These runs were for 3 cuts of its faces together."]}}